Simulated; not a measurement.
{"formula": "NiCu", "space_group": "R-3m", "property": "altermagnetism and spin splitting", "method": {"name": "r²SCAN", "program": "dft", "known_error": "Its classing of a given order agreed with a second analysis for all 137 antiferromagnets in our tests, so it is as sure as the calculated order and structure."}, "caution": "The crystal's structure or ground state is in some doubt; see the notes after the results.", "values": {"is_altermagnet": false, "largest_spin_moment_within_a_sphere_μB": 0.45}, "structure": {"cell": {"a": 2.481, "c": 12.243}, "sites": [["Ni", "3a", 0, 0, 0], ["Cu", "3b", 0, 0, 0.5]], "relaxed_in": "r²SCAN", "starting_structure": "a calculated one from the Materials Project"}, "ground_state": {"method": "r²SCAN", "program": "dft", "energy_above_hull_meV_per_atom": 39, "magnetic_order": "antiferromagnetic", "kind_of_order_is_decided_in_this_method": false}, "notes_on_the_results": {"notes": ["In the calculated order, spins are parallel out to 4.30 Å, and opposed in all of the Ni–Ni pairs at 4.32 Å and in none at 4.96 Å. The real crystal's pattern can be another.", "It isn't an altermagnet, since a translation takes one spin's atoms to the other's, which makes the two spins' bands the same at every k-point. None of the orders that were searched is one.", "The remaining notes are on the crystal's structure and ground state.", "The magnetic order is undecided, since the lowest states are too close to rank with confidence. DFT often gives a metal weak moments that the real one lacks, so this one's may not be real."]}}